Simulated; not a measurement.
{"formula": "NiGaTeO6", "space_group": "P-31c", "property": "orbital make-up of the electronic states", "method": {"name": "r²SCAN+U (U = 2.4 eV on Ni), with Löwdin's projections of the states", "program": "our DFT code", "known_error": "In our tests on eleven compounds of Cr to Ni, VASP's U, which acts on other orbitals than our DFT code's, gave the d states 1 to 9 points more of the valence edge, in one made the lowest empty state another band's, and moved the d states' centre up by up to 0.4 eV and the anion's p down by up to 0.6 in the five where those were compared, while another choice of orbitals often changes a share by 10 to 60% of itself."}, "notes": ["Our DFT code projects the states on free atoms' orbitals, made orthogonal by Löwdin's method, and our own script averages over energy, so counts and shares are approximate.", "A shell's centre is the mean energy of the middle 80% of its filled states, over all its element's atoms, and its marks are the means around their 10% and 90% points. Its count includes its share of the bonds, so a formally empty shell has one too.", "What a shell has below the lowest energy that is counted, as in the 2s bands of N, O and F, is left out, so its count can be short.", "Energies are from the valence-band top, and states are counted down to −12 eV, or −17 for Ga 4s and Te 5s. A shell may have gaps between its marks, so its centre is a mean and needn't be a level. Weight in a distant band can pull a mark far out, and the centre too.", "The U lowers the filled states of the shell that it acts on and raises the empty ones, so these figures depend on its size.", "The shares of the highest filled and the lowest empty state are means over any states that are degenerate with them. Those within 0.3 eV can differ, since a flatter band nearby can outweigh that state.", "The rest of the states lies in shells that aren't named, such as most elements' outer s, or in no orbital, as between the atoms. Most metals' empty p shells aren't projected on, so their neighbours' counts and shares take in part of that weight.", "These states are calculated without spin–orbit coupling, which would split Te 5p.", "The remaining notes are on the crystal's structure and ground state.", "In our tests on oxides, the gap in r²SCAN with a U missed measured ones by 0.5 eV on average, and was about as often too wide as too narrow.", "r²SCAN+U can choose the wrong magnetic order, or give one to a crystal that really has none."], "caution": "The crystal's structure or ground state is in some doubt; see the notes after the results.", "structure": {"cell": {"a": 5.076, "c": 8.599}, "sites": [["Ni", "2b", 0, 0, 0], ["Ga", "2c", "1/3", "2/3", 0.25], ["Te", "2d", "2/3", "1/3", 0.25], ["O", "12i", 0.0069, 0.3515, 0.6294]], "relaxed_in": "r²SCAN+U (U = 2.4 eV on Ni)", "starting_structure": "a calculated one from the Alexandria database"}, "values": {"filled_shells": {"Ni 3d": {"electrons_per_atom": 8.1, "centre_eV": -2.59, "lower_mark_eV": -5.0, "upper_mark_eV": -0.9}, "Ga 4s": {"electrons_per_atom": 0.5, "centre_eV": -6.04, "lower_mark_eV": -8.1, "upper_mark_eV": -4.3}, "Ga 4p": {"electrons_per_atom": 0.7, "centre_eV": -4.07, "lower_mark_eV": -6.1, "upper_mark_eV": -2.0}, "Te 5s": {"electrons_per_atom": 0.7, "centre_eV": -9.64, "lower_mark_eV": -10.0, "upper_mark_eV": -8.0}, "Te 5p": {"electrons_per_atom": 1.2, "centre_eV": -5.49, "lower_mark_eV": -6.4, "upper_mark_eV": -3.1}, "O 2p": {"electrons_per_atom": 4.9, "centre_eV": -2.86, "lower_mark_eV": -6.1, "upper_mark_eV": -0.7}}, "shares_within_0.3_eV_of_the_valence_band_top_percent": {"O 2p": 82, "Ni 3d": 16, "the rest": 2}, "shares_within_0.3_eV_of_the_conduction_band_bottom_percent": {"O 2p": 91, "Ni 3d": 7, "the rest": 2}, "shares_of_the_highest_filled_state_percent": {"O 2p": 80, "Ni 3d": 19, "the rest": 1}, "shares_of_the_lowest_empty_state_percent": {"O 2p": 91, "Ni 3d": 4, "Ga 4p": 1, "the rest": 3}}, "ground_state": {"method": "r²SCAN+U", "program": "our DFT code", "energy_above_hull_meV_per_atom": 145, "magnetic_order": "antiferromagnetic"}, "notes_on_the_results": {"notes": ["The remaining notes are on the crystal's structure and ground state.", "In its magnetic order, a distortion strains the crystal by up to 2.8% and shifts atoms by up to 0.08 Å, which is averaged out in the structure that is given.", "The electrons with a U may settle in several states, and this is the lowest that a search found in this cell.", "The ground state's band edges weren't searched for again with spin–orbit coupling, so its gap with that may be too wide."]}, "run_times": {"this_property": ["Our DFT code, r²SCAN+U single point with density of states (36 atoms, 96 k-points, 539-point k-mesh for the density of states, spin-polarised): 5.3 min on 16 vCPUs (AMD EPYC)."]}}